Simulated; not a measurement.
{"formula": "TiRu", "space_group": "Pm-3m", "property": "an error bar on a formation energy", "method": {"name": "BEEF-vdW's ensemble, starting from the crystal as relaxed in r²SCAN", "program": "VASP 6.6.1", "settings": {"compare": "elements"}, "run_in": "BEEF-vdW", "as_run": ["Energies in BEEF-vdW, by VASP. Each spread is one standard deviation over its ensemble of functionals, with the structures and densities held.", "The crystal was relaxed again in BEEF-vdW, without spin, as its ground state had no moments, and its volume grew by 2.0%."], "by_quantity": ["formation energy: BEEF-vdW, with its ensemble's spread"], "in_general": "The crystal, its elements and competing phases are relaxed in BEEF-vdW, a trained functional with an ensemble of variants (Wellendorff et al., 2012). Of our 124 nonmagnetic compounds, 65% had a measured enthalpy within one spread. BEEF-vdW's formation enthalpies were 0.18 eV per atom too shallow for insulators, 0.12 for carbides, nitrides and borides, and about right for intermetallics. The spread misses errors that all variants share, as in NiO. VASP gives the energies, their parts, forces and stresses, and ASE makes the ensemble's members from the parts. Our own scripts step the structures to their minima, take differences between phases, and work out the members' spread and shares."}, "notes": ["Energies in BEEF-vdW, by VASP. Each spread is one standard deviation over its ensemble of functionals, with the structures and densities held.", "It wasn't set against any competing phase."], "structure": {"cell": {"a": 3.066}, "sites": [["Ti", "1a", 0, 0, 0], ["Ru", "1b", 0.5, 0.5, 0.5]], "relaxed_in": "r²SCAN", "starting_structure": "a measured one from the Crystallography Open Database"}, "values": {"formation_energy_in_BEEF-vdW_in_eV_per_atom": -0.758, "spread_of_the_formation_energy_over_BEEF-vdW's_ensemble_in_eV_per_atom": 0.044}, "notes_on_the_results": {"notes": ["The crystal was relaxed again in BEEF-vdW, without spin, as its ground state had no moments, and its volume grew by 2.0%.", "Formation energy: −0.758 eV per atom, with a spread of 0.044, from hcp Ti (space group P6_3/mmc) and hcp Ru (space group P6_3/mmc)."], "on_the_method": {"uncertainty_of_the_calculation": {"formation energy": "0.04 eV per atom"}}}, "run_times": {"this_calculation": ["VASP, BEEF-vdW single point (2 atoms, 256 k-points, light settings): 11 s on 16 vCPUs (AMD EPYC).", "The learned potential PET-OMat, finite-difference Hessian to precondition DFT's relaxation, 2 runs (2 atoms): 5 to 6 s each on 4 vCPUs (AMD EPYC).", "VASP, BEEF-vdW relaxation, 2 runs (2 atoms): 27 s (1,458 k-points, 2 steps) and 56 s (3,456 k-points, 3 steps) on 16 vCPUs.", "VASP, BEEF-vdW single point with its error ensemble, 3 runs (2 atoms): from 23 s (3,456 k-points) to 30 s (3,888 k-points) on 16 vCPUs, summing to 79 s.", "Together these used 47 vCPU-minutes."]}}